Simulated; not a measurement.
{"material": "amorphous B₁O₁.₀₉N₀.₂₇ on monolayer MoSe₂", "family": "amorphous insulators on monolayer channels", "design": {"channel": "MoSe2", "host": "B", "guest": null, "share": 0.4, "nitrogen": 0.2}, "what": "one periodic stack of amorphous B₁O₁.₀₉N₀.₂₇ and monolayer MoSe₂, with two interfaces", "formula": "Mo12B67H8N19O76Se24", "method": "A stack is periodic, with one perfect trigonal prismatic sheet of 12 formula units between the two faces of a film of the insulator. The film was melted and quenched alone by the learned potential PET-MAD, with every mass set to 25 u, and four hydrogens on each face, which extra anions balance (two H₂O in an oxide). Restraints kept it within 21 Å, the anions apart, and each hydrogen on an anion near its face. That potential, with D3's dispersion, laid the sheet on the film and set the stack's height. Then r²SCAN+rVV10 relaxed its atoms for up to about eight steps at Γ, and r²SCAN at one other k-point lined up the sheet and the film's middle by the potentials at their atoms. The insulator's edges are medians over 6 cells of the glass alone, which PET-MAD quenched and r²SCAN relaxed. They are from PBE0 with 1/ε∞ of exact exchange, in one snapshot of PET-MAD's zero-point and 300 K vibrations. The sheet is cut from the 2H crystal, as r²SCAN+rVV10 relaxes that. Its edges are the free sheet's in HSE06, each moved as spin–orbit coupling moves r²SCAN's. The code is our DFT code, but for the crystal, the spin–orbit shifts and the glass's ε∞, which are VASP's.", "check_against_measurements": {"summary": "This method failed its check, against 20 barriers for holes by photoemission on MoS₂ and WS₂ of one or more layers. A change of insulator was 1.31 eV off (root mean square), where 0.5 was allowed and predicting no change gives 1.28. The values were 1.0 eV off, and the worst, one each of TiO₂ and ZnO, 2.5 eV. Three changes of channel on silica were 0.95 eV off, against 0.57. Six conduction edges by internal photoemission were from 0.4 eV too low to 1.4 eV too high. These figures are from before hydrogen was tethered to the anions in the melt. The channel's gap, which the barrier for electrons subtracts, is unchecked, as are the density, the permittivity and the bonds.", "properties": {}}, "caveats": ["The barriers rest on the dipoles of the film's faces, which the potential and the assumed amount of hydrogen set, and the standard errors leave that out. The potential feels no long-range field, and nothing keeps a film unpolarised. So a stack's barriers are for the film's middle, between faces whose own can differ by 2 eV. An insulator that is grown on a sheet may meet it quite differently, and its screening of the sheet's gap isn't included.", "A stack has a gap if r²SCAN gives it over 0.3 eV at its one k-point. The others are averaged in, and the mean is unsound if they are the majority.", "By our own rule, a cell is partly crystallised if its cations' strongest Bragg peak is over half a perfect crystal's. Glassy ones have 0.15 to 0.4 of it, and some lie between.", "The hybrid's gaps of these glasses can miss those of real films by about 2 eV either way. Silica's is 9.9 eV against a measured 8.9 (Afanas'ev and Stesmans, 2000).", "The quick quench leaves defects in some films, such as molecules of water, or silicon with under four anions."], "this_stack": {"electron_barrier_ev": 3.56, "hole_barrier_ev": 3.01, "r2scan_gap_at_one_k_point_ev": 0.053}, "mean_of_all_stacks": {"electron_barrier_ev": 2.953, "hole_barrier_ev": 3.617, "percent_with_a_gap": 81.25}, "partly_crystallised": false, "strongest_bragg_peak_of_the_cations": 0.131, "closest_pair_across_without_hydrogen": {"atoms": "Se–B", "angstrom": 3.02}, "hydrogens_on_no_anion": 0, "oxygens_with_two_or_more_hydrogens": 2, "quench_ps": 15.3, "structure_from_learned_potential": {"lattice_angstrom": [[11.46, 0.0, 0.0], [-5.73, 9.924, 0.0], [0.0, 0.0, 29.086]], "sites_fractional": [["Mo", 0.1741, 0.6646, 0.0528], ["Se", 0.8419, 0.3327, 0.9967], ["Se", 0.841, 0.3306, 0.1097], ["Mo", 0.3406, 0.9978, 0.053], ["Se", 0.0068, 0.664, 0.9966], ["Se", 0.0081, 0.665, 0.1103], ["Mo", 0.1748, 0.1643, 0.0523], ["Se", 0.8406, 0.83, 0.9955], ["Se", 0.8397, 0.8318, 0.1096], ["Mo", 0.3408, 0.4976, 0.0519], ["Se", 0.0081, 0.1646, 0.995], ["Se", 0.007, 0.164, 0.1085], ["Mo", 0.5072, 0.831, 0.0519], ["Se", 0.174, 0.4986, 0.9952], ["Se", 0.1744, 0.4973, 0.1086], ["Mo", 0.5078, 0.3318, 0.0536], ["Se", 0.174, 0.9969, 0.9958], ["Se", 0.1742, 0.9982, 0.1097], ["Mo", 0.674, 0.6641, 0.0529], ["Se", 0.3422, 0.3308, 0.9956], ["Se", 0.3398, 0.3318, 0.1096], ["Mo", 0.8402, 0.9973, 0.0519], ["Se", 0.508, 0.664, 0.9951], ["Se", 0.5064, 0.6647, 0.1088], ["Mo", 0.6741, 0.1646, 0.0527], ["Se", 0.3397, 0.8314, 0.9954], ["Se", 0.3416, 0.8313, 0.1094], ["Mo", 0.8406, 0.4984, 0.0537], ["Se", 0.5069, 0.1654, 0.9967], ["Se", 0.5079, 0.1642, 0.11], ["Mo", 0.0071, 0.8309, 0.053], ["Se", 0.6742, 0.4973, 0.9969], ["Se", 0.6741, 0.4987, 0.1106], ["Mo", 0.008, 0.3314, 0.0523], ["Se", 0.6742, 0.9985, 0.9951], ["Se", 0.6732, 0.9972, 0.1085], ["N", 0.7102, 0.3295, 0.8986], ["B", 0.6428, 0.1315, 0.7692], ["B", 0.8499, 0.9572, 0.2988], ["B", 0.5023, 0.967, 0.8734], ["O", 0.5298, 0.0338, 0.4863], ["B", 0.939, 0.8992, 0.3632], ["O", 0.9059, 0.2129, 0.5706], ["O", 0.7559, 0.1891, 0.7955], ["B", 0.9593, 0.2154, 0.2145], ["B", 0.3109, 0.205, 0.7312], ["O", 0.5862, 0.2009, 0.7503], ["O", 0.2026, 0.7559, 0.4709], ["B", 0.2892, 0.0234, 0.6786], ["B", 0.5761, 0.2832, 0.3997], ["O", 0.6379, 0.4942, 0.8781], ["B", 0.1953, 0.5518, 0.3032], ["O", 0.6135, 0.6142, 0.7748], ["N", 0.0428, 0.1866, 0.8471], ["B", 0.2285, 0.3445, 0.7559], ["O", 0.6511, 0.5705, 0.2916], ["B", 0.3585, 0.581, 0.4606], ["B", 0.7373, 0.4623, 0.8925], ["N", 0.4089, 0.9152, 0.3272], ["B", 0.053, 0.0748, 0.854], ["N", 0.0349, 0.7881, 0.6323], ["B", 0.5777, 0.5368, 0.3308], ["B", 0.1172, 0.9403, 0.4221], ["B", 0.6448, 0.091, 0.6605], ["B", 0.7091, 0.0585, 0.3259], ["O", 0.2083, 0.1309, 0.761], ["B", 0.8513, 0.9133, 0.4876], ["O", 0.5659, 0.4903, 0.7078], ["O", 0.1812, 0.5588, 0.2082], ["O", 0.4936, 0.3823, 0.5149], ["B", 0.8431, 0.4997, 0.7634], ["N", 0.0892, 0.9869, 0.8246], ["N", 0.3297, 0.3425, 0.7286], ["O", 0.2032, 0.6811, 0.3943], ["O", 0.4335, 0.5287, 0.4792], ["B", 0.5738, 0.4102, 0.3624], ["B", 0.9915, 0.5181, 0.5548], ["O", 0.553, 0.8804, 0.8731], ["B", 0.6522, 0.1976, 0.2732], ["B", 0.05, 0.2878, 0.8199], ["O", 0.6267, 0.9788, 0.6835], ["O", 0.2693, 0.5922, 0.4881], ["O", 0.7383, 0.1392, 0.6269], ["B", 0.5812, 0.2104, 0.8894], ["B", 0.9984, 0.6637, 0.8841], ["O", 0.3234, 0.9226, 0.6744], ["B", 0.5902, 0.1247, 0.5217], ["O", 0.0683, 0.8021, 0.8803], ["O", 0.1536, 0.8513, 0.4068], ["O", 0.9281, 0.5622, 0.2284], ["B", 0.5137, 0.1684, 0.7096], ["B", 0.1838, 0.6419, 0.4934], ["O", 0.3535, 0.152, 0.4936], ["O", 0.576, 0.1557, 0.6711], ["B", 0.3125, 0.8081, 0.8304], ["O", 0.334, 0.4547, 0.2613], ["O", 0.2186, 0.528, 0.3469], ["O", 0.1488, 0.9059, 0.7536], ["O", 0.1283, 0.2712, 0.5897], ["O", 0.6722, 0.3706, 0.3682], ["N", 0.3723, 0.6098, 0.4117], ["B", 0.0179, 0.6762, 0.6449], ["B", 0.7721, 0.1558, 0.5817], ["B", 0.7397, 0.7904, 0.4139], ["B", 0.8393, 0.3207, 0.8083], ["O", 0.4437, 0.9638, 0.4111], ["O", 0.0449, 0.9708, 0.3914], ["O", 0.0613, 0.1946, 0.2284], ["O", 0.0271, 0.991, 0.8945], ["O", 0.6284, 0.043, 0.3628], ["O", 0.9845, 0.3443, 0.2101], ["N", 0.1402, 0.3458, 0.7817], ["B", 0.0831, 0.4547, 0.2332], ["B", 0.2165, 0.0906, 0.4972], ["O", 0.762, 0.7122, 0.839], ["O", 0.9165, 0.4617, 0.5912], ["O", 0.8343, 0.9512, 0.2526], ["B", 0.54, 0.7706, 0.2206], ["N", 0.2784, 0.6799, 0.2799], ["B", 0.6613, 0.6419, 0.2516], ["O", 0.5471, 0.692, 0.8376], ["O", 0.2803, 0.3628, 0.5299], ["N", 0.0611, 0.5844, 0.8788], ["O", 0.818, 0.7927, 0.3787], ["O", 0.8321, 0.1126, 0.2027], ["O", 0.7741, 0.6599, 0.2241], ["B", 0.5167, 0.0643, 0.4424], ["N", 0.5719, 0.6783, 0.237], ["B", 0.1488, 0.0052, 0.7812], ["N", 0.1511, 0.1159, 0.5359], ["B", 0.0532, 0.5994, 0.7124], ["O", 0.967, 0.5302, 0.7472], ["N", 0.9084, 0.9377, 0.5264], ["N", 0.0117, 0.5609, 0.6638], ["O", 0.7937, 0.8901, 0.4478], ["B", 0.4281, 0.0042, 0.288], ["B", 0.1882, 0.2482, 0.5519], ["N", 0.3786, 0.1452, 0.7055], ["O", 0.7771, 0.9894, 0.3286], ["B", 0.021, 0.0041, 0.5548], ["N", 0.854, 0.5987, 0.8914], ["B", 0.6414, 0.6747, 0.8167], ["O", 0.4026, 0.5633, 0.696], ["O", 0.4078, 0.7343, 0.2073], ["B", 0.2917, 0.6584, 0.2305], ["B", 0.4912, 0.9683, 0.3672], ["B", 0.6541, 0.5531, 0.7433], ["O", 0.5651, 0.2272, 0.5303], ["O", 0.5833, 0.9934, 0.7632], ["O", 0.3443, 0.7263, 0.6721], ["O", 0.0884, 0.4507, 0.28], ["O", 0.6306, 0.9098, 0.2137], ["B", 0.4007, 0.4237, 0.5079], ["O", 0.4756, 0.3175, 0.3936], ["O", 0.338, 0.9101, 0.2574], ["B", 0.7543, 0.62, 0.8692], ["O", 0.7952, 0.4126, 0.7998], ["O", 0.3599, 0.7197, 0.8316], ["O", 0.5114, 0.6023, 0.3463], ["B", 0.4968, 0.632, 0.3904], ["O", 0.5827, 0.1977, 0.4293], ["B", 0.0187, 0.4758, 0.855], ["B", 0.2636, 0.6074, 0.3847], ["O", 0.6088, 0.6997, 0.4182], ["O", 0.9443, 0.9321, 0.3177], ["B", 0.8509, 0.6072, 0.2279], ["O", 0.5119, 0.783, 0.7291], ["O", 0.205, 0.7797, 0.8037], ["N", 0.0741, 0.5752, 0.523], ["B", 0.0173, 0.2788, 0.5982], ["B", 0.4209, 0.69, 0.6986], ["B", 0.2798, 0.7933, 0.6875], ["O", 0.6793, 0.1084, 0.5475], ["N", 0.9663, 0.3583, 0.8301], ["B", 0.3303, 0.8166, 0.2913], ["B", 0.1741, 0.8045, 0.7617], ["B", 0.7623, 0.9888, 0.2235], ["B", 0.4877, 0.7642, 0.8477], ["B", 0.0593, 0.9109, 0.8674], ["O", 0.0212, 0.3613, 0.6346], ["O", 0.7063, 0.3075, 0.2468], ["O", 0.0185, 0.973, 0.6002], ["O", 0.5806, 0.0901, 0.8922], ["B", 0.4684, 0.2533, 0.5135], ["O", 0.1427, 0.9981, 0.4643], ["B", 0.5732, 0.9202, 0.7248], ["O", 0.5156, 0.1355, 0.281], ["O", 0.2759, 0.4335, 0.9001], ["O", 0.1856, 0.0212, 0.6554], ["O", 0.7748, 0.5564, 0.7444], ["N", 0.1719, 0.7246, 0.7214], ["B", 0.4362, 0.47, 0.71], ["B", 0.1942, 0.7672, 0.4248], ["O", 0.7273, 0.141, 0.2897], ["B", 0.0795, 0.9264, 0.6287], ["B", 0.9815, 0.4535, 0.6318], ["O", 0.3804, 0.9297, 0.8529], ["O", 0.4695, 0.2149, 0.8776], ["H", 0.4213, 0.5276, 0.2494], ["H", 0.8028, 0.3549, 0.2422], ["H", 0.032, 0.1006, 0.233], ["H", 0.2984, 0.3832, 0.239], ["H", 0.2053, 0.3493, 0.8874], ["H", 0.7862, 0.313, 0.9068], ["H", 0.2613, 0.5016, 0.8864], ["H", 0.485, 0.306, 0.8757]]}, "structure_after_r2scan": {"lattice_angstrom": [[11.46, 0.0, 0.0], [-5.73, 9.924, 0.0], [0.0, 0.0, 29.086]], "sites_fractional": [["Mo", 0.1616, 0.6243, 0.0501], ["Se", 0.8285, 0.2944, 0.9932], ["Se", 0.8275, 0.2931, 0.1073], ["Mo", 0.3293, 0.9605, 0.0505], ["Se", 0.9953, 0.6278, 0.9944], ["Se", 0.9963, 0.6271, 0.1082], ["Mo", 0.162, 0.1247, 0.0501], ["Se", 0.8275, 0.7921, 0.9929], ["Se", 0.827, 0.7945, 0.1079], ["Mo", 0.3295, 0.4609, 0.0495], ["Se", 0.9967, 0.1278, 0.9925], ["Se", 0.9952, 0.1259, 0.1067], ["Mo", 0.493, 0.7927, 0.0497], ["Se", 0.1617, 0.4591, 0.9922], ["Se", 0.1622, 0.4581, 0.1068], ["Mo", 0.493, 0.2924, 0.0512], ["Se", 0.1616, 0.9583, 0.9933], ["Se", 0.162, 0.9596, 0.1079], ["Mo", 0.6613, 0.6262, 0.0508], ["Se", 0.3287, 0.2924, 0.9931], ["Se", 0.3265, 0.2934, 0.1076], ["Mo", 0.8295, 0.9608, 0.0494], ["Se", 0.4961, 0.627, 0.9925], ["Se", 0.4939, 0.6269, 0.1075], ["Mo", 0.6615, 0.1255, 0.05], ["Se", 0.3267, 0.7929, 0.9925], ["Se", 0.3272, 0.7924, 0.107], ["Mo", 0.8293, 0.4615, 0.0508], ["Se", 0.4944, 0.1271, 0.9936], ["Se", 0.496, 0.126, 0.1081], ["Mo", 0.9934, 0.7936, 0.0509], ["Se", 0.6602, 0.4591, 0.9945], ["Se", 0.6614, 0.4599, 0.1083], ["Mo", 0.9941, 0.2934, 0.0499], ["Se", 0.6612, 0.9595, 0.9923], ["Se", 0.6615, 0.9588, 0.1065], ["N", 0.6682, 0.2986, 0.8949], ["B", 0.6602, 0.1291, 0.7708], ["B", 0.8798, 0.0195, 0.3002], ["B", 0.4586, 0.9368, 0.8649], ["O", 0.5369, 0.0642, 0.4785], ["B", 0.954, 0.9397, 0.3636], ["O", 0.8727, 0.1927, 0.5687], ["O", 0.777, 0.1819, 0.7954], ["B", 0.9878, 0.2716, 0.2093], ["B", 0.3234, 0.1918, 0.7439], ["O", 0.6117, 0.2064, 0.7524], ["O", 0.1659, 0.7363, 0.4646], ["B", 0.2912, 0.0062, 0.6926], ["B", 0.5672, 0.3217, 0.3961], ["O", 0.6086, 0.472, 0.8749], ["B", 0.2403, 0.6038, 0.2958], ["O", 0.6194, 0.6326, 0.7801], ["N", 0.0423, 0.1696, 0.8577], ["B", 0.2352, 0.3248, 0.7678], ["O", 0.6816, 0.6284, 0.2891], ["B", 0.3541, 0.5923, 0.4552], ["B", 0.7027, 0.4338, 0.8898], ["N", 0.4482, 0.9689, 0.3172], ["B", 0.0436, 0.0512, 0.8631], ["N", 0.0678, 0.8008, 0.6257], ["B", 0.6054, 0.5925, 0.3276], ["B", 0.1214, 0.956, 0.4228], ["B", 0.6268, 0.0555, 0.6627], ["B", 0.7442, 0.1273, 0.3246], ["O", 0.2239, 0.1186, 0.7752], ["B", 0.8779, 0.8819, 0.4996], ["O", 0.5704, 0.4838, 0.7197], ["O", 0.2191, 0.6079, 0.2001], ["O", 0.4799, 0.3964, 0.5161], ["B", 0.8336, 0.4788, 0.7678], ["N", 0.0804, 0.967, 0.8337], ["N", 0.3386, 0.3284, 0.7409], ["O", 0.2321, 0.7205, 0.3878], ["O", 0.4261, 0.5439, 0.4782], ["B", 0.5832, 0.4541, 0.3579], ["B", 0.9654, 0.4989, 0.5453], ["O", 0.5158, 0.8559, 0.8662], ["B", 0.6917, 0.2613, 0.2688], ["B", 0.0529, 0.2733, 0.8299], ["O", 0.6055, 0.9443, 0.6874], ["O", 0.237, 0.5727, 0.4738], ["O", 0.7067, 0.0866, 0.6254], ["B", 0.5385, 0.1851, 0.8825], ["B", 0.9659, 0.6326, 0.8914], ["O", 0.3227, 0.9032, 0.6896], ["B", 0.578, 0.1385, 0.5184], ["O", 0.039, 0.7713, 0.8871], ["O", 0.1626, 0.8736, 0.4047], ["O", 0.9859, 0.632, 0.2375], ["B", 0.5236, 0.1583, 0.7152], ["B", 0.1473, 0.6154, 0.4817], ["O", 0.3451, 0.1704, 0.4898], ["O", 0.5716, 0.1323, 0.6754], ["B", 0.2569, 0.752, 0.8346], ["O", 0.3797, 0.5005, 0.256], ["O", 0.266, 0.5809, 0.3393], ["O", 0.1568, 0.8922, 0.7657], ["O", 0.1049, 0.2767, 0.5835], ["O", 0.6345, 0.3651, 0.3538], ["N", 0.3971, 0.6477, 0.4096], ["B", 0.0303, 0.6822, 0.6388], ["B", 0.7394, 0.1307, 0.5814], ["B", 0.7652, 0.8015, 0.418], ["B", 0.852, 0.3091, 0.8128], ["O", 0.4599, 0.006, 0.4021], ["O", 0.0593, 0.0003, 0.3928], ["O", 0.0937, 0.2522, 0.2192], ["O", 0.0026, 0.9624, 0.9022], ["O", 0.6551, 0.1096, 0.3588], ["O", 0.0129, 0.4004, 0.2048], ["N", 0.1449, 0.3269, 0.793], ["B", 0.1205, 0.5075, 0.2264], ["B", 0.2095, 0.0983, 0.4975], ["O", 0.7314, 0.7077, 0.8525], ["O", 0.9021, 0.4618, 0.5848], ["O", 0.8673, 0.0173, 0.2537], ["B", 0.5792, 0.8258, 0.2162], ["N", 0.32, 0.7303, 0.2717], ["B", 0.7053, 0.6995, 0.2484], ["O", 0.5027, 0.6527, 0.8418], ["O", 0.2599, 0.3681, 0.524], ["N", 0.0312, 0.5553, 0.8917], ["O", 0.8293, 0.8345, 0.3768], ["O", 0.8585, 0.1683, 0.2006], ["O", 0.8244, 0.7182, 0.2255], ["B", 0.5203, 0.1013, 0.4358], ["N", 0.6232, 0.7383, 0.228], ["B", 0.1546, 0.9901, 0.7928], ["N", 0.1466, 0.1229, 0.5367], ["B", 0.0203, 0.5755, 0.7079], ["O", 0.9234, 0.4832, 0.7362], ["N", 0.9161, 0.9121, 0.5415], ["N", 0.0007, 0.5578, 0.6576], ["O", 0.8407, 0.8516, 0.4575], ["B", 0.4694, 0.0538, 0.2763], ["B", 0.1729, 0.2548, 0.5481], ["N", 0.3874, 0.1312, 0.7173], ["O", 0.8131, 0.0594, 0.3296], ["B", 0.0357, 0.0074, 0.5624], ["N", 0.821, 0.5689, 0.8935], ["B", 0.6193, 0.6676, 0.8247], ["O", 0.3985, 0.5477, 0.7086], ["O", 0.4481, 0.7795, 0.1996], ["B", 0.3303, 0.7078, 0.2226], ["B", 0.5186, 0.023, 0.3595], ["B", 0.6576, 0.5569, 0.7544], ["O", 0.5528, 0.2404, 0.5284], ["O", 0.5887, 0.991, 0.7665], ["O", 0.313, 0.6897, 0.6843], ["O", 0.1336, 0.5006, 0.2728], ["O", 0.6592, 0.9673, 0.2163], ["B", 0.3861, 0.4352, 0.506], ["O", 0.5108, 0.4056, 0.3994], ["O", 0.3778, 0.9571, 0.2467], ["B", 0.7252, 0.601, 0.8741], ["O", 0.8116, 0.4032, 0.8063], ["O", 0.3071, 0.6674, 0.843], ["O", 0.551, 0.6647, 0.3461], ["B", 0.5257, 0.6743, 0.3918], ["O", 0.5632, 0.2349, 0.4275], ["B", 0.0097, 0.453, 0.8674], ["B", 0.2973, 0.6508, 0.3791], ["O", 0.6312, 0.7246, 0.4229], ["O", 0.9652, 0.9825, 0.3191], ["B", 0.9049, 0.6717, 0.2335], ["O", 0.484, 0.7681, 0.7406], ["O", 0.1469, 0.7066, 0.8067], ["N", 0.0331, 0.5358, 0.5088], ["B", 0.9869, 0.2675, 0.594], ["B", 0.4002, 0.6679, 0.7103], ["B", 0.256, 0.7676, 0.6965], ["O", 0.6444, 0.1045, 0.5493], ["N", 0.9699, 0.3414, 0.8399], ["B", 0.3706, 0.8678, 0.2823], ["B", 0.1403, 0.7671, 0.7672], ["B", 0.7925, 0.0492, 0.2242], ["B", 0.4432, 0.7262, 0.8509], ["B", 0.0373, 0.8833, 0.8749], ["O", 0.9855, 0.3464, 0.6309], ["O", 0.7488, 0.3809, 0.2473], ["O", 0.0638, 0.0077, 0.6086], ["O", 0.5373, 0.0647, 0.8794], ["B", 0.4582, 0.2695, 0.5116], ["O", 0.1353, 0.9962, 0.4674], ["B", 0.5585, 0.9029, 0.7309], ["O", 0.554, 0.1841, 0.2667], ["O", 0.3029, 0.3954, 0.8964], ["O", 0.1866, 0.0061, 0.6714], ["O", 0.7729, 0.5549, 0.763], ["N", 0.1308, 0.6999, 0.7233], ["B", 0.439, 0.4591, 0.7218], ["B", 0.1927, 0.779, 0.4203], ["O", 0.769, 0.2113, 0.2883], ["B", 0.1029, 0.9354, 0.6344], ["B", 0.9604, 0.4481, 0.6257], ["O", 0.3294, 0.8855, 0.848], ["O", 0.4264, 0.1925, 0.8738], ["H", 0.4597, 0.5646, 0.2388], ["H", 0.8463, 0.4329, 0.248], ["H", 0.0655, 0.1593, 0.2257], ["H", 0.3283, 0.4232, 0.2366], ["H", 0.2189, 0.3156, 0.8878], ["H", 0.7402, 0.2762, 0.9036], ["H", 0.3176, 0.4605, 0.8728], ["H", 0.4378, 0.2821, 0.8766]]}, "definitions": "The barrier for holes is the channel's valence edge less the insulator's, and that for electrons is the insulator's conduction edge less the channel's. By our own rule, the glass's valence edge passes over one filled level for every 20 anions, which in oxides usually puts it 0.2 to 0.7 eV under the highest, and with nitrogen can put it further. Its conduction edge passes over up to as many empty levels that are spread over fewer than ten atoms.", "run_times": ["r²SCAN and HSE06 on the channel in our DFT code, 2 runs (3 to 12 atoms): 10 to 58 s each on 16 vCPUs (AMD EPYC).", "melt, quench and vibrations of the glass with PET-MAD, 6 runs (137 atoms): 1,628 to 3,449 s each on 4 vCPUs (AMD EPYC, Intel Xeon).", "r²SCAN relaxation of the glass in our DFT code, 6 runs (137 atoms): 357 to 791 s each on 16 vCPUs (AMD EPYC, Intel Xeon).", "levels of the glass in our DFT code, once with HSE06 and twice with dielectric-dependent PBE0, 6 runs (137 atoms): 206 to 301 s each on 16 vCPUs (AMD EPYC).", "melt and quench of the film with PET-MAD, 16 runs (170 atoms): 2,036 to 6,498 s each on 4 vCPUs (AMD EPYC, Intel Xeon).", "relaxation of the sheet on the film with PET-MAD and D3, 16 runs (206 atoms): 356 to 1,137 s each on 4 vCPUs (AMD EPYC, Intel Xeon).", "r²SCAN+rVV10 relaxation of the stack in our DFT code, 16 runs (206 atoms): 74 to 151 s each on 16 vCPUs (AMD EPYC, Intel Xeon)."]}